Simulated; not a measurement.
{"formula": "BAs", "space_group": "P6_3mc", "property": "Seebeck coefficient against doping and temperature", "of": {"carriers": "holes"}, "method": {"name": "Boltzmann equation at a constant relaxation time, on r²SCAN's bands with spin–orbit coupling", "program": "The DFT code and BoltzTraP2 26.3.1", "known_error": "In our only tests with gaps over 1 eV in r²SCAN, on three oxides and TiCoSb, whose gaps reach 2.2 eV, it fell short of all 14 measured coefficients, typically by a third."}, "notes": ["BoltzTraP2 interpolated the bands from 304 k-points that symmetry leaves distinct, and misses further points near the edges by about 1 meV.", "Each mass is that of one parabolic band with as many holes and the same conductivity or Seebeck coefficient.", "The values without an axis are for grains of all orientations side by side.", "While one sign of carrier conducts, the coefficient depends on how the relaxation time changes with energy, and not on its length. The second set of values has scattering in proportion to the density of states, which in doped crystals missed measurements by more, nearly always falling short, and sometimes had the wrong sign.", "Doping only moves the Fermi level in the static crystal's bands, which is crude at 10²¹ per cm³. Phonon drag and polarons are left out, and whether the crystal can be so doped or so heated isn't calculated.", "The remaining notes are on the crystal's structure and ground state.", "The gap in r²SCAN is typically 20 to 30% too narrow, by our tests."], "caution": "Some of these results are doubtful; see the notes after them.", "values": {"net_doping_per_cm3": [1e+18, 1e+19, 1e+20, 1e+21], "seebeck_coefficient_microvolt_per_K": {"300 K": [356, 178, 76, null], "600 K": [480, 290, 136, null], "900 K": [551, 358, 184, null]}, "seebeck_coefficient_with_scattering_by_density_of_states_microvolt_per_K": {"300 K": [286, 114, 38, null], "600 K": [392, 204, 77, null], "900 K": [462, 270, 115, null]}, "seebeck_coefficient_by_axis_microvolt_per_K": {"a": {"300 K": [352, 175, 77, null], "600 K": [477, 287, 136, null], "900 K": [549, 356, 183, null]}, "c": {"300 K": [370, 190, 75, null], "600 K": [488, 296, 136, null], "900 K": [558, 363, 186, null]}}, "conductivity_over_relaxation_time_1e18_per_ohm_m_s": {"300 K": [0.078, 0.74, 6.6, null], "600 K": [0.07, 0.69, 6.5, null], "900 K": [0.067, 0.66, 6.4, null]}, "conductivity_over_relaxation_time_by_axis_1e18_per_ohm_m_s": {"a": {"300 K": [0.091, 0.84, 7.2, null], "600 K": [0.079, 0.77, 7.2, null], "900 K": [0.074, 0.74, 7.1, null]}, "c": {"300 K": [0.054, 0.54, 5.3, null], "600 K": [0.053, 0.53, 5.2, null], "900 K": [0.052, 0.52, 5.1, null]}}, "undoped_seebeck_coefficient_microvolt_per_K": {"900 K": -181}, "undoped_seebeck_coefficient_with_scattering_by_density_of_states_microvolt_per_K": {"900 K": 473}, "undoped_seebeck_coefficient_by_axis_microvolt_per_K": {"a": {"900 K": -279}, "c": {"900 K": 333}}, "undoped_conductivity_over_relaxation_time_1e18_per_ohm_m_s": {"900 K": 0.0041}, "undoped_conductivity_over_relaxation_time_by_axis_1e18_per_ohm_m_s": {"a": {"900 K": 0.0052}, "c": {"900 K": 0.002}}, "undoped_carriers_of_each_sign_per_cm3": {"900 K": 2.7e+16}, "fermi_level_below_the_valence_band_top_eV": {"300 K": [-0.04, 0.03, 0.18, null], "600 K": [-0.14, -0.02, 0.16, null], "900 K": [-0.28, -0.09, 0.13, null]}, "conductivity_mass_in_electron_masses": {"300 K": [0.36, 0.38, 0.43, null], "600 K": [0.4, 0.41, 0.43, null], "900 K": [0.42, 0.42, 0.44, null]}, "seebeck_mass_in_electron_masses": {"300 K": [0.34, 0.37, 0.57, null], "600 K": [0.45, 0.47, 0.57, null], "900 K": [0.53, 0.54, 0.6, null]}, "highest_power_factor_over_relaxation_time_1e10_W_per_m_K2_s": {"300 K": 3.8, "600 K": 13, "900 K": 26}, "doping_at_that_power_factor_per_cm3": {"300 K": 1e+20, "600 K": 2e+20, "900 K": 8e+20}, "seebeck_coefficient_at_that_power_factor_microvolt_per_K": {"300 K": 71, "600 K": 102, "900 K": 76}, "with_a_coefficient_of_at_least_100_microvolt_per_K": {"highest_power_factor_over_relaxation_time_1e10_W_per_m_K2_s": {"300 K": 3.3, "900 K": 26}, "doping_at_that_power_factor_per_cm3": {"300 K": 5e+19, "900 K": 4e+20}, "seebeck_coefficient_at_that_power_factor_microvolt_per_K": {"300 K": 101, "900 K": 101}}, "gap_of_these_bands_eV": 1.26}, "structure": {"cell": {"a": 3.366, "c": 5.574}, "sites": [["B", "2b", "1/3", "2/3", 0], ["As", "2b", "1/3", "2/3", 0.3742]], "relaxed_in": "r²SCAN", "starting_structure": "a calculated one from the Alexandria database"}, "ground_state": {"method": "r²SCAN", "program": "dft", "energy_above_hull_meV_per_atom": 30, "magnetic_order": "none"}, "notes_on_the_results": {"notes": ["The bands have a gap of 1.26 eV, against a gap of 1.33 eV without spin–orbit coupling.", "Within 0.3 eV of their top, the valence bands have maxima at Γ (one valley) and at Γ (one valley, 0.12 eV lower).", "The undoped values hang on the gap, and the coefficient above all on the assumption that electrons and holes have the same relaxation time. At 900 K the two sets disagree even in its sign, so the bands alone don't settle it. At 900 K they hold only for a perfect crystal, since a real one's defects can outnumber so few carriers. At 300 and 600 K the gap is too wide for the sums to give them.", "A null Seebeck coefficient at one doping is where the Fermi level would lie over 0.5 eV beyond the gap, which wasn't calculated.", "The highest power factor is sought among the dopings of 10¹⁷ to 10²¹ per cm³ that give the coefficient the carriers' own sign, and leave the Fermi level within 0.5 eV of the gap. At 900 K it is still rising at one of those limits. At 300 and 900 K its coefficient is under 100 μV/K in size, so the carriers' own conduction of heat would leave a poor thermoelectric.", "The remaining notes are on the crystal's structure and ground state.", "Another structure of this formula, a measured one (COD 9008833) in space group F-43m, lies 12 meV per atom below the crystal."]}, "run_times": {"this_property": ["r²SCAN+SOC single point with band energies, 3 runs (4 atoms, 196 k-points): from 8 s (bands at 135 k-points) to 9 s (bands at 145 k-points) on 4 vCPUs (AMD EPYC), summing to 26 s.", "BoltzTraP2, band interpolation and Boltzmann transport (4 atoms, 10 bands, 304 irreducible k-points): 11 s on 4 vCPUs (Intel Xeon).", "BoltzTraP2, band interpolation and search for valleys (4 atoms, 10 bands, 304 irreducible k-points): 6 s on 4 vCPUs (Intel Xeon).", "Together these used 2.9 vCPU-minutes."]}}